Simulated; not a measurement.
{"formula": "Y2TiInN", "space_group": "P4/mmm", "property": "orbital make-up of the electronic states", "method": {"name": "r²SCAN, with Löwdin's projections of the states", "program": "our DFT code", "known_error": "In our tests on 61 crystals, our DFT code and VASP agreed within 0.05 eV on a centre and 1 point on a share nine times in ten, but another choice of orbitals often changes a share by 10 to 60% of itself, and typically moves a centre by 0.1 eV, or by 0.3 for an early metal's d and 0.7 for a metal's p."}, "notes": ["Our DFT code projects the states on free atoms' orbitals, made orthogonal by Löwdin's method, and our own script averages over energy, so counts and shares are approximate.", "A shell's centre is the mean energy of the middle 80% of its filled states, over all its element's atoms, and its marks are the means around their 10% and 90% points. Its count includes its share of the bonds, so a formally empty shell has one too.", "What a shell has below the lowest energy that is counted, as in the 2s bands of N, O and F, is left out, so its count can be short.", "Energies are from the Fermi level, and states are counted down to −12 eV, or −17 for In 5s. A shell may have gaps between its marks, so its centre is a mean and needn't be a level. Weight in a distant band can pull a mark far out, and the centre too.", "Densities of states are of both spins, and are converged to about 5%, except beside narrow peaks and in dips. Those at the Fermi level are averaged over about 0.1 eV, so beside a steep edge they take in its tail.", "The rest of the states lies in shells that aren't named, such as most elements' outer s, or in no orbital, as between the atoms. Most metals' empty p shells aren't projected on, so their neighbours' counts and shares take in part of that weight.", "The d shell of Y is wide enough to take in part of the neighbours' states, so its weight in the filled states and at the Fermi level can be too high.", "These states are calculated without spin–orbit coupling, which would split In 5p.", "The remaining notes are on the crystal's structure and ground state.", "r²SCAN can give a metal moments that are too large, or that the real one lacks, and can choose the wrong order."], "structure": {"cell": {"a": 4.916, "c": 4.148}, "sites": [["Y", "2e", 0, 0.5, 0.5], ["Ti", "1a", 0, 0, 0], ["In", "1c", 0.5, 0.5, 0], ["N", "1b", 0, 0, 0.5]], "relaxed_in": "r²SCAN", "starting_structure": "a calculated one from the Alexandria database"}, "values": {"filled_shells": {"Y 4d": {"electrons_per_atom": 2.0, "centre_eV": -2.29, "lower_mark_eV": -5.4, "upper_mark_eV": -0.4}, "Ti 3d": {"electrons_per_atom": 2.6, "centre_eV": -1.73, "lower_mark_eV": -4.8, "upper_mark_eV": -0.4}, "In 5s": {"electrons_per_atom": 1.1, "centre_eV": -6.0, "lower_mark_eV": -6.8, "upper_mark_eV": -4.3}, "In 5p": {"electrons_per_atom": 2.6, "centre_eV": -1.85, "lower_mark_eV": -3.5, "upper_mark_eV": -0.9}, "N 2p": {"electrons_per_atom": 4.2, "centre_eV": -4.25, "lower_mark_eV": -5.3, "upper_mark_eV": -3.2}}, "states_at_the_fermi_level_per_eV_per_atom": 0.36, "mean_states_per_eV_per_atom_in_ranges_from_the_fermi_level": {"−1.5 to 0 eV": 0.53, "−0.3 to 0 eV": 0.31, "0 to 0.3 eV": 0.43, "0 to 1.5 eV": 0.66}, "shares_at_the_fermi_level_percent": {"Y 4d": 55, "Ti 3d": 32, "In 5p": 6, "N 2p": 1, "the rest": 5}, "states_at_the_fermi_level_per_eV_per_atom_of_its_element": {"Y 4d": 0.49, "Ti 3d": 0.58, "In 5s": 0.006, "In 5p": 0.11, "N 2p": 0.018}}, "ground_state": {"method": "r²SCAN", "program": "our DFT code", "energy_above_hull_meV_per_atom": 66, "magnetic_order": "ferromagnetic"}, "notes_on_the_results": {"notes": ["Within 1.5 eV of the Fermi level the density of states, per eV and atom and averaged over about 0.1 eV, is highest (1.25) at +1.40 eV. Within 1.5 eV of the Fermi level it is lowest (0.29) at −0.15 eV."]}, "run_times": {"this_property": ["Our DFT code, r²SCAN single point with density of states (5 atoms, 441 k-points, 3,136-point k-mesh for the density of states, spin-polarised): 16 s on 16 vCPUs (AMD EPYC)."]}}